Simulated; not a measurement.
{"formula": "CuZn2AlSe4", "space_group": "I-42m", "property": "point defect", "of": {"defect": "Cu vacancy"}, "method": {"name": "r²SCAN supercell at one k-point, searched from several starting structures in PBEsol, corrected for its size, and set against HSE06's band edges", "program": "VASP 6.6.1, with our DFT code for the band edges and the permittivity, and pydefect 0.10.1 for the correction", "known_error": "This sort of defect wasn't checked systematically, but donors' levels deeper than 0.1 eV were 0.4 eV from measured ones on average, and anion vacancies' 0.6 eV; formation energies were 0.5 eV off for Schottky and Frenkel pairs, nearly all in halides, and a like calculation of neutral oxygen vacancies was 0.8 eV off."}, "notes": ["Charges from +1 to −1 were calculated, in a supercell of 48 atoms whose images lie 10.5 Å apart. There, at one mean-value k-point, away from Γ, VASP relaxed six defect structures with PBEsol, and then, with r²SCAN, the best at each charge that the defect held. A relaxation stops, often at its first step in the second functional, once it is predicted to gain under 4 meV more in the first or 8 meV in the second, and that gain is counted. One that runs out of steps may have up to 50 meV left. The size correction (after Kumagai and Oba) uses a static permittivity of 9.3.", "The remaining notes are on the crystal's structure and ground state.", "r²SCAN puts Cu's and Ag's filled d levels too high, so such a compound's gap is typically 0.6 to 1.1 eV too narrow, and can close."], "structure": {"cell": {"a": 5.633, "c": 11.182}, "sites": [["Cu", "2a", 0, 0, 0], ["Zn", "4d", 0, 0.5, 0.25], ["Al", "2b", 0, 0, 0.5], ["Se", "8i", 0.2485, 0.2485, 0.3781]], "relaxed_in": "r²SCAN", "starting_structure": "a calculated one, made by putting other elements into a structure from the Materials Project or the Crystallography Open Database and relaxing it with the learned potential PET-OMat"}, "values": {"host_band_gap_eV": 2.24, "stable_charges": [0, -1], "transition_levels": [{"charges": "0/-1", "above_valence_band_eV": 0.11, "below_conduction_band_eV": 2.13, "kind": "shallow acceptor"}], "formation_energy_with_fermi_level_at_valence_band_top_eV": {"0": 0.88, "-1": 0.99}, "formation_energy_with_fermi_level_in_mid_gap_eV": -0.13, "growth_for_these_energies": {"favours_the_defect": "most", "chemical_potentials_from_elements_at_0_K_eV": {"Cu": -0.36}, "in_equilibrium_with": ["solid ZnSe from the Materials Project", "solid Cu₂AlSe₃ from OQMD", "solid ZnAl₂Se₄ from the Materials Project"]}, "opposite_growth": {"chemical_potentials_from_elements_at_0_K_eV": {"Cu": 0.0}, "in_equilibrium_with": ["elemental Cu"], "adds_to_formation_energy_eV": 0.36}}, "ground_state": {"method": "r²SCAN", "program": "our DFT code", "energy_above_hull_meV_per_atom": 0, "magnetic_order": "none"}, "notes_on_the_results": {"notes": ["Aligned by the mean electrostatic potential, HSE06's valence-band top lies 0.62 eV below r²SCAN's, and its conduction-band bottom 0.15 eV above r²SCAN's, whose gap is 1.47 eV with the supercell's settings. Unless it is said below, a deep level stays put while those edges move, so its depth changes by that edge's shift.", "The level (0/−1) is shallow: no deeper state of its hole was found by a search that began in PBEsol, and a hydrogen-like model with a calculated band mass of 0.67 free-electron masses binds it by roughly 0.11 eV.", "At a charge of −1, its 4 nearest Se (at first 2.42 Å away) move about 0.1 Å inwards.", "With the Fermi level less than 1.25 eV below the conduction-band bottom its energy is below zero, so it would form until it had pushed the Fermi level back."]}, "run_times": {"this_property": ["Our DFT code, r²SCAN single point (8 atoms, 75 k-points): 11 s on 4 vCPUs (AMD EPYC).", "Our DFT code, HSE06 single point (8 atoms, 75 k-points): 30 s on 16 vCPUs (AMD EPYC).", "Our DFT code, r²SCAN single point with band energies (8 atoms, 5×5×5 k-mesh, bands at 4 k-points): 12 s on 4 vCPUs (AMD EPYC).", "Our DFT code, r²SCAN DFPT Γ-point phonons, permittivity and Born charges with their ground state (8 atoms, 147 k-points, further k-points of its own for the field's response): 46 s on 16 vCPUs (AMD EPYC).", "pydefect, finite-size charge corrections, 5 runs: 2 s each on 4 vCPUs (AMD EPYC), summing to 10 s.", "Its runs, timed or not, include those on the perfect crystal, and any on an element, but not those behind its hull of competing phases."]}}